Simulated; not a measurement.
{"formula": "TeO2", "space_group": "P2_12_12_1", "property": "effective masses", "method": {"name": "r²SCAN without spin–orbit coupling or phonons, as the bare bands' conductivity masses, averaged over each edge's carriers at 300 K", "program": "The DFT code and BoltzTraP2 26.3.1"}, "notes": ["A carrier's mass is the harmonic mean over directions.", "The distance to the next band is the least at one k-point, among the states within 0.1 eV of the edge.", "Spin–orbit coupling on its heavy atoms can change the masses markedly.", "Coordinates of k are in the reciprocal axes of the conventional cell.", "The remaining notes are on the crystal's structure and ground state.", "The gap in r²SCAN is typically 20 to 30% too narrow, by our tests.", "With spin–orbit coupling a gap in r²SCAN is usually too narrow, so it needn't be nearer the real one than the gap without."], "caution": "Some of these results are doubtful; see the notes after them.", "values": {"electron_mass_mₑ": 0.72, "electron_masses_by_direction_mₑ": {"along a": 0.53, "along b": 0.78, "along c": 0.97}, "electron_density_of_states_mass_mₑ": 1.8, "effective_density_of_conduction_states_at_300_K_per_cm3": 6.2e+19, "conduction_bottom_at": "near k = (0.37, 0.31, 0)", "distance_to_the_next_conduction_band_eV": 0.24, "hole_mass_mₑ": 3.7, "hole_masses_by_direction_mₑ": {"along c": 2.5, "along b": 3.6, "along a": 6.9}, "hole_density_of_states_mass_mₑ": 5.4, "effective_density_of_valence_states_at_300_K_per_cm3": 3.1e+20, "valence_top_at": "near k = (0.12, 0, 0)", "distance_to_the_next_valence_band_eV": 0.21}, "structure": {"cell": {"a": 4.433, "b": 4.884, "c": 8.785}, "sites": [["Te", "4a", 0.1186, 0.0322, 0.3975], ["O", "4a", 0.1709, 0.2465, 0.2246], ["O", "4a", 0.2253, 0.3572, 0.5397]], "relaxed_in": "r²SCAN", "starting_structure": "a measured one from the Crystallography Open Database"}, "ground_state": {"method": "r²SCAN", "program": "dft", "energy_above_hull_meV_per_atom": 0, "magnetic_order": "none"}, "notes_on_the_results": {"on_the_method": {"known_error": "We have no test on bands as narrow as its holes', whose masses depend strongly on the functional, and whose real carriers often hop as small polarons, while in our tests the electrons' masses of 12 semiconductors were 8% off HSE06's."}}, "run_times": {"this_property": ["r²SCAN single point with band energies, 2 runs (12 atoms, 48 k-points): 10 s (bands at 2 k-points) and 27 s (bands at 60 k-points) on 4 vCPUs (AMD EPYC).", "r²SCAN single point with band energies, 5 runs (12 atoms, 48 k-points): from 26 s (bands at 222 k-points) to 32 s (bands at 320 k-points) on 16 vCPUs, summing to 2.4 min.", "BoltzTraP2, band interpolation and Boltzmann transport (12 atoms, 4 bands, 753 irreducible k-points): 27 s on 4 vCPUs (AMD EPYC).", "Together these used 42 vCPU-minutes."]}}